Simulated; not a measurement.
{"formula": "NiGa", "space_group": "C2/m", "property": "Bader charges", "method": {"name": "r²SCAN, with Bader's analysis of the density", "program": "our DFT code", "known_error": "In our tests on over 100 crystals, our DFT code's and VASP's mean charges of an element differed by 0.01 e in the median, and by about 0.3 e at most, in perchlorates, where our DFT code's match a calculation with all the electrons."}, "notes": ["Sites are numbered by element in the order of the structure's list, and are given only where an element's atoms differ by 0.05 e or more.", "A Bader charge is not an oxidation state: in a salt it's usually smaller, and in an alloy it also counts how the atoms share the space.", "Our own script averages the atoms' charges, and gives any maximum of the density on a bond between two like atoms of a non-metal or metalloid to those atoms.", "Electrons between the atoms, as in an electride, count as an atom's unless the density has a maximum there."], "values": {"mean_charges_e": {"Ni": -0.35, "Ga": 0.35}, "charges_of_unlike_sites_e": {"Ni1": -0.31, "Ni2": -0.33, "Ni3": -0.39, "Ga1": 0.3, "Ga2": 0.36, "Ga3": 0.36}, "mean_basin_volumes_Å3": {"Ni": 12.2, "Ga": 13.3}}, "structure": {"cell": {"a": 11.572, "b": 3.955, "c": 6.655, "beta": 123.06}, "sites": [["Ni", "2a", 0, 0, 0], ["Ni", "4i", 0.1026, 0, 0.4464], ["Ni", "4i", 0.2558, 0, 0.2773], ["Ga", "2d", 0, 0.5, 0.5], ["Ga", "4i", 0.1553, 0, 0.8536], ["Ga", "4i", 0.3735, 0, 0.7534]], "relaxed_in": "r²SCAN", "starting_structure": "a calculated one from the Open Quantum Materials Database"}, "ground_state": {"method": "r²SCAN", "program": "our DFT code", "energy_above_hull_meV_per_atom": 10, "magnetic_order": "none"}, "notes_on_the_results": {"notes": ["The remaining notes are on the crystal's structure and ground state.", "The crystal lies 10 meV per atom above another structure of this formula, one built by analogy with a form of NiIn, in space group P6/mmm."]}, "run_times": {"this_property": ["Our DFT code, r²SCAN single point with Bader charges (10 atoms, 675 k-points): 26 s on 16 vCPUs (Intel Xeon)."]}}